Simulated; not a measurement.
{"formula": "Na2Ga2SeS2", "space_group": "C2/m", "property": "band gap", "method": {"name": "HSE06, without phonons or spin–orbit coupling, but for the values that name the coupling", "program": "dft", "known_error": "In our tests on 150 semiconductors to which it gave 1 to 4 eV, HSE06 missed the measured gap by 0.3 eV on average, and was up to about 1 eV too narrow in ionic ones."}, "notes": ["Coordinates of k are in the reciprocal axes of the conventional cell."], "values": {"band_gap_eV": 2.62, "gap_type": "direct", "valence_top_at": "zone-boundary point k = (0, 0, 0.5)", "conduction_bottom_at": "zone-boundary point k = (0, 0, 0.5)", "least_direct_gap_eV": 2.62, "band_gap_with_spin_orbit_eV": 2.61}, "structure": {"cell": {"a": 6.606, "b": 11.603, "c": 8.406, "beta": 104.55}, "sites": [["Na", "2a", 0, 0, 0], ["Na", "2d", 0, 0.5, 0.5], ["Na", "4g", 0, 0.3358, 0], ["Ga", "8j", 0.0469, 0.1748, 0.6481], ["Se", "4i", 0.249, 0, 0.7555], ["S", "8j", 0.2338, 0.1742, 0.2308]], "relaxed_in": "r²SCAN", "starting_structure": "a calculated one, made by putting other elements into a structure from the Materials Project or the Crystallography Open Database and relaxing it with the learned potential PET-OMat"}, "ground_state": {"method": "r²SCAN", "program": "dft", "energy_above_hull_meV_per_atom": 3, "band_gap_eV": 2.21, "magnetic_order": "none"}, "notes_on_the_results": {"notes": ["The gap with spin–orbit coupling is HSE06's, less the 0.01 eV that the coupling takes from the gap in r²SCAN on this structure."]}, "run_times": {"this_property": ["HSE06 single point with band energies (14 atoms, 30 k-points, bands at 4 k-points): 44 s on 16 vCPUs (Intel Xeon).", "r²SCAN+SOC single point with band energies (14 atoms, 30 k-points, with a search for the band edges over many further k-points): 22 s on 16 vCPUs (Intel Xeon).", "Together these used 18 vCPU-minutes.", "Of these, the runs added for a study of the band edges with spin–orbit coupling (methods run: r²SCAN+SOC) used 5.9 vCPU-minutes.", "A calculation may also rest on runs that weren't added for it."]}}